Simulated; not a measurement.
{"material": "amorphous Y₀.₆Al₀.₄O₁.₅ on InGaAs₂", "family": "amorphous insulators on silicon, germanium and other cubic channels", "design": {"channel": "InGaAs2", "host": "Y", "guest": "Al", "share": 0.4, "nitrogen": 0}, "what": "one periodic stack of amorphous Y₀.₆Al₀.₄O₁.₅ and InGaAs₂(001), with two interfaces", "formula": "Al24Ga24In24Y36As40O102", "method": "A stack is periodic, with two abrupt interfaces on InGaAs₂(001), and has no native oxide, interlayer, hydrogen or fixed charge. Both of the channel's faces end in Ga and In. The insulator has just enough extra anions to take the electrons of the faces' cut bonds. The channel is an unstrained, ordered cell of eight atoms, and not a random alloy. The insulator was melted and quenched between the faces by the learned potential PET-MAD, with every mass set to 25 u, under restraints that keep the channel whole, its back bonds free of anions, the anions apart and the film unpolarised. Then r²SCAN relaxed it for up to about eight steps at one k-point, with the channel's inner planes held, and lined up the two sides by the potentials at their atoms. The insulator's edges are medians over 6 cells of the glass alone, which PET-MAD quenched and r²SCAN relaxed. They are from PBE0 with 1/ε∞ of exact exchange, in one snapshot of PET-MAD's zero-point and 300 K vibrations. The channel's edges are HSE06's at r²SCAN's lattice, with the valence edge raised as spin–orbit coupling raises r²SCAN's. The code is our DFT code, but for the channel's lattice and spin–orbit shift and the glass's ε∞, which are VASP's.", "check_against_measurements": {"summary": "This method failed its check, against internal photoemission from one group on 12 channels and photoemission from seven groups on silicon. Between channels, a change in the insulator's conduction edge over the channel's valence edge was 0.68 eV off (root mean square), where 0.5 was allowed and predicting no change gives 0.70. A change of insulator was 0.69 eV off for electrons, against 0.64, and 0.87 for holes, against 0.92. Without silica, both were about twice as far off as predicting no change. Against internal photoemission, the conduction edges of insulators other than silica lay 0.5 eV too low on silicon, on average, and 0.5 eV too high on germanium. Barriers for holes were 0.7 eV too high on average, and Al₂O₃'s and HfO₂'s on silicon 0.9 to 2.3 eV too high. Nine of the alloy channels weren't compared, SiGe among them. The channel's gap, which the barrier for electrons subtracts, is unchecked, as are the density, the permittivity and the bonds.", "properties": {}}, "caveats": ["The potential feels no long-range field, and it sets where the ions near the interface end up, and so the interface's dipole. Melting eight pairs again in r²SCAN moved their mean barriers by up to 0.7 eV, and the standard errors leave that out.", "A stack has a gap if r²SCAN gives it over 0.3 eV at its one k-point. The others are averaged in, and the mean is unsound if they are the majority.", "By our own rule, a cell is partly crystallised if its cations' strongest Bragg peak is over half a perfect crystal's. Glassy ones have 0.15 to 0.4 of it, and some lie between.", "The hybrid's gaps of these glasses can miss those of real films by about 2 eV either way. Silica's is 9.9 eV against a measured 8.9 (Afanas'ev and Stesmans, 2000)."], "this_stack": {"electron_barrier_ev": 2.921, "hole_barrier_ev": 2.764, "r2scan_gap_at_one_k_point_ev": 1.335}, "mean_of_all_stacks": {"electron_barrier_ev": 2.941, "hole_barrier_ev": 2.744, "percent_with_a_gap": 100.0}, "partly_crystallised": false, "strongest_bragg_peak_of_the_cations": 0.232, "mean_atom_of_the_channel_faces": {"bonds_to_insulator_anions": 2.188, "bonds_to_insulator_cations": 0.188, "bonds_along_the_face": 0.0, "share_with_under_four_bonds": 0.062}, "largest_force_left_ev_angstrom": 0.059, "quench_ps": 13.8, "structure_from_learned_potential": {"lattice_angstrom": [[11.782, 0.0, 0.0], [0.0, 11.782, 0.0], [0.0, 0.0, 32.749]], "sites_fractional": [["Ga", 0.9781, 0.9564, 0.452], ["In", 0.2983, 0.2414, 0.4564], ["Ga", 0.0066, 0.4828, 0.4356], ["In", 0.2346, 0.7907, 0.4591], ["Ga", 0.5672, 0.0114, 0.4437], ["In", 0.7856, 0.261, 0.4528], ["Ga", 0.4865, 0.4906, 0.4529], ["In", 0.7622, 0.7421, 0.4597], ["As", 0.1385, 0.353, 0.4027], ["As", 0.4116, 0.1193, 0.4051], ["As", 0.1134, 0.8798, 0.402], ["As", 0.376, 0.6398, 0.4141], ["As", 0.6215, 0.377, 0.4089], ["As", 0.8959, 0.1207, 0.406], ["As", 0.6403, 0.8572, 0.4031], ["As", 0.8917, 0.6315, 0.4049], ["Ga", 0.0068, 0.2475, 0.3594], ["In", 0.2571, 0.0093, 0.3602], ["Ga", 0.0008, 0.7502, 0.358], ["In", 0.2538, 0.5057, 0.3621], ["Ga", 0.5078, 0.2578, 0.36], ["In", 0.7573, 0.0046, 0.3595], ["Ga", 0.499, 0.75, 0.3621], ["In", 0.7512, 0.5035, 0.3612], ["As", 0.1151, 0.125, 0.3148], ["As", 0.385, 0.375, 0.3148], ["As", 0.1151, 0.625, 0.3148], ["As", 0.385, 0.875, 0.3148], ["As", 0.6151, 0.125, 0.3148], ["As", 0.885, 0.375, 0.3148], ["As", 0.6151, 0.625, 0.3148], ["As", 0.885, 0.875, 0.3148], ["Ga", 0.0, 0.0, 0.2698], ["In", 0.25, 0.25, 0.2698], ["Ga", 0.0, 0.5, 0.2698], ["In", 0.25, 0.75, 0.2698], ["Ga", 0.5, 0.0, 0.2698], ["In", 0.75, 0.25, 0.2698], ["Ga", 0.5, 0.5, 0.2698], ["In", 0.75, 0.75, 0.2698], ["As", 0.1151, 0.375, 0.2248], ["As", 0.385, 0.125, 0.2248], ["As", 0.1151, 0.875, 0.2248], ["As", 0.385, 0.625, 0.2248], ["As", 0.6151, 0.375, 0.2248], ["As", 0.885, 0.125, 0.2248], ["As", 0.6151, 0.875, 0.2248], ["As", 0.885, 0.625, 0.2248], ["Ga", 0.0, 0.25, 0.1799], ["In", 0.25, 0.0, 0.1799], ["Ga", 0.0, 0.75, 0.1799], ["In", 0.25, 0.5, 0.1799], ["Ga", 0.5, 0.25, 0.1799], ["In", 0.75, 0.0, 0.1799], ["Ga", 0.5, 0.75, 0.1799], ["In", 0.75, 0.5, 0.1799], ["As", 0.1151, 0.125, 0.1349], ["As", 0.385, 0.375, 0.1349], ["As", 0.1151, 0.625, 0.1349], ["As", 0.385, 0.875, 0.1349], ["As", 0.6151, 0.125, 0.1349], ["As", 0.885, 0.375, 0.1349], ["As", 0.6151, 0.625, 0.1349], ["As", 0.885, 0.875, 0.1349], ["Ga", 0.0034, 0.9946, 0.0902], ["In", 0.26, 0.2409, 0.0906], ["Ga", 0.9922, 0.5072, 0.0926], ["In", 0.239, 0.7652, 0.0878], ["Ga", 0.5027, 0.9945, 0.0881], ["In", 0.7427, 0.2584, 0.0912], ["Ga", 0.4955, 0.5045, 0.0914], ["In", 0.7469, 0.7584, 0.0884], ["As", 0.1266, 0.3876, 0.054], ["As", 0.3829, 0.1146, 0.0398], ["As", 0.1106, 0.8919, 0.0369], ["As", 0.3866, 0.6388, 0.0487], ["As", 0.6068, 0.3807, 0.0462], ["As", 0.8861, 0.1292, 0.0498], ["As", 0.6286, 0.8933, 0.0394], ["As", 0.8839, 0.6289, 0.0443], ["Ga", 0.9941, 0.2771, 0.0182], ["In", 0.2216, 0.0514, 0.9856], ["Ga", 0.0114, 0.733, 0.996], ["In", 0.2393, 0.5258, 0.0083], ["Ga", 0.5123, 0.2372, 0.0013], ["In", 0.755, 0.0579, 0.9927], ["Ga", 0.5112, 0.7492, 0.0025], ["In", 0.7168, 0.5342, 0.0044], ["O", 0.1074, 0.8044, 0.5972], ["Y", 0.1711, 0.162, 0.8883], ["O", 0.9882, 0.5636, 0.7846], ["Al", 0.3155, 0.3256, 0.9371], ["O", 0.7709, 0.475, 0.9476], ["Y", 0.6331, 0.8155, 0.6782], ["O", 0.0308, 0.3198, 0.6437], ["O", 0.3113, 0.8797, 0.8202], ["O", 0.8241, 0.8645, 0.662], ["O", 0.0516, 0.9194, 0.6977], ["O", 0.8117, 0.3204, 0.8064], ["O", 0.5699, 0.7192, 0.7342], ["O", 0.4555, 0.5475, 0.6067], ["O", 0.6875, 0.5524, 0.5731], ["Y", 0.0503, 0.3175, 0.5097], ["O", 0.8545, 0.8857, 0.4798], ["Y", 0.0584, 0.7018, 0.8307], ["Al", 0.1564, 0.2991, 0.6719], ["O", 0.1296, 0.5439, 0.8514], ["O", 0.4799, 0.8691, 0.8778], ["Y", 0.604, 0.4022, 0.6072], ["Al", 0.158, 0.0451, 0.5135], ["O", 0.6654, 0.1173, 0.4693], ["O", 0.1615, 0.2005, 0.7118], ["Y", 0.5589, 0.2402, 0.5117], ["O", 0.259, 0.6652, 0.6951], ["Y", 0.3122, 0.4908, 0.8347], ["Y", 0.8108, 0.0566, 0.516], ["Y", 0.3667, 0.4779, 0.5413], ["O", 0.1493, 0.98, 0.77], ["Y", 0.0066, 0.0822, 0.8074], ["O", 0.3897, 0.1468, 0.5135], ["O", 0.0259, 0.9812, 0.5069], ["O", 0.6718, 0.9686, 0.717], ["O", 0.1605, 0.1756, 0.4882], ["O", 0.2571, 0.4561, 0.9513], ["Y", 0.664, 0.4367, 0.8309], ["Y", 0.5568, 0.0888, 0.7441], ["Y", 0.8533, 0.2533, 0.6542], ["O", 0.2285, 0.2086, 0.9532], ["Al", 0.6065, 0.1172, 0.6043], ["O", 0.4201, 0.3587, 0.803], ["O", 0.263, 0.9424, 0.4963], ["Y", 0.1618, 0.5909, 0.9156], ["Al", 0.2484, 0.0167, 0.8142], ["O", 0.6324, 0.0947, 0.5509], ["Al", 0.4614, 0.6977, 0.6114], ["O", 0.4006, 0.3754, 0.4802], ["O", 0.1351, 0.647, 0.9812], ["O", 0.054, 0.6246, 0.5593], ["O", 0.5844, 0.6245, 0.9784], ["O", 0.9045, 0.3959, 0.4669], ["O", 0.4227, 0.9456, 0.5637], ["O", 0.6643, 0.7539, 0.5157], ["O", 0.0989, 0.4928, 0.4822], ["O", 0.6677, 0.9893, 0.8626], ["O", 0.3571, 0.651, 0.7847], ["Al", 0.6518, 0.71, 0.7793], ["O", 0.4585, 0.7504, 0.6622], ["O", 0.7952, 0.0957, 0.7911], ["O", 0.6428, 0.2601, 0.7479], ["Y", 0.6303, 0.34, 0.9236], ["O", 0.5779, 0.488, 0.8877], ["Y", 0.145, 0.5707, 0.7392], ["O", 0.1979, 0.0684, 0.565], ["O", 0.3378, 0.6179, 0.8876], ["Y", 0.5987, 0.8984, 0.553], ["O", 0.1279, 0.0076, 0.8489], ["Y", 0.2949, 0.8834, 0.8885], ["Y", 0.9894, 0.9, 0.9055], ["Y", 0.4307, 0.2054, 0.8406], ["O", 0.4088, 0.1594, 0.7092], ["O", 0.904, 0.0154, 0.8587], ["Y", 0.8022, 0.8887, 0.82], ["Al", 0.8862, 0.6303, 0.7533], ["O", 0.929, 0.4131, 0.5514], ["O", 0.7091, 0.3471, 0.51], ["O", 0.4645, 0.1443, 0.6198], ["Al", 0.0541, 0.8531, 0.7464], ["O", 0.513, 0.9431, 0.4903], ["Y", 0.629, 0.8993, 0.9208], ["Y", 0.9801, 0.7623, 0.6531], ["O", 0.6379, 0.1816, 0.9731], ["O", 0.5967, 0.7546, 0.5981], ["O", 0.4754, 0.331, 0.5643], ["Y", 0.3127, 0.2168, 0.5743], ["Y", 0.2911, 0.3045, 0.7543], ["Al", 0.3938, 0.9968, 0.5144], ["O", 0.6513, 0.9788, 0.6212], ["Y", 0.2645, 0.918, 0.5981], ["O", 0.344, 0.8637, 0.7352], ["O", 0.507, 0.0512, 0.805], ["O", 0.4562, 0.314, 0.9558], ["O", 0.2052, 0.4437, 0.7821], ["Al", 0.3326, 0.7946, 0.6871], ["O", 0.6195, 0.8287, 0.8083], ["Al", 0.5455, 0.9333, 0.8354], ["Y", 0.2283, 0.0299, 0.7129], ["O", 0.8593, 0.1996, 0.7195], ["Al", 0.8273, 0.4402, 0.5126], ["O", 0.5911, 0.5703, 0.7889], ["O", 0.2844, 0.1516, 0.7929], ["Al", 0.6525, 0.6053, 0.5232], ["Y", 0.7695, 0.1543, 0.8587], ["Y", 0.5094, 0.6495, 0.9119], ["Y", 0.8301, 0.6359, 0.9028], ["Al", 0.1965, 0.6715, 0.5829], ["Y", 0.9671, 0.8072, 0.5451], ["Al", 0.2988, 0.7894, 0.7786], ["O", 0.7802, 0.5762, 0.4973], ["O", 0.9031, 0.199, 0.5047], ["O", 0.8604, 0.7324, 0.5937], ["O", 0.9491, 0.3063, 0.9692], ["O", 0.2121, 0.3587, 0.5517], ["Y", 0.9704, 0.4218, 0.8373], ["Y", 0.3379, 0.5123, 0.6622], ["Al", 0.7276, 0.6731, 0.602], ["O", 0.6766, 0.735, 0.9038], ["Y", 0.6163, 0.4179, 0.7143], ["O", 0.1365, 0.7719, 0.8873], ["Y", 0.0338, 0.4759, 0.6026], ["O", 0.4522, 0.5044, 0.7203], ["Y", 0.8608, 0.0035, 0.7111], ["O", 0.7415, 0.4167, 0.6609], ["O", 0.9083, 0.7754, 0.8606], ["O", 0.9462, 0.5705, 0.6527], ["Al", 0.8024, 0.966, 0.621], ["O", 0.9791, 0.4865, 0.9075], ["O", 0.8699, 0.0754, 0.6473], ["O", 0.692, 0.234, 0.6166], ["O", 0.3277, 0.743, 0.5951], ["O", 0.3055, 0.3138, 0.8825], ["O", 0.0866, 0.7437, 0.4915], ["O", 0.984, 0.7131, 0.7227], ["O", 0.4662, 0.8117, 0.954], ["O", 0.7975, 0.7237, 0.7793], ["O", 0.0388, 0.24, 0.8454], ["O", 0.7951, 0.9774, 0.9403], ["O", 0.2013, 0.5522, 0.6161], ["Al", 0.1194, 0.6108, 0.5114], ["O", 0.7158, 0.6487, 0.6555], ["O", 0.325, 0.067, 0.8682], ["O", 0.8133, 0.5265, 0.8495], ["Al", 0.8891, 0.3879, 0.9318], ["O", 0.5009, 0.3549, 0.6639], ["O", 0.1592, 0.9875, 0.9313], ["Al", 0.4198, 0.2276, 0.6609], ["O", 0.839, 0.9492, 0.5695], ["O", 0.6048, 0.2565, 0.8636], ["Al", 0.8118, 0.5449, 0.6732], ["O", 0.5242, 0.5492, 0.505], ["O", 0.7961, 0.5368, 0.7263], ["O", 0.2053, 0.4234, 0.6984], ["O", 0.2831, 0.2723, 0.6419], ["Al", 0.7846, 0.2282, 0.7651], ["O", 0.9361, 0.918, 0.7718], ["O", 0.2826, 0.9191, 0.662], ["O", 0.2565, 0.6253, 0.5322], ["O", 0.9402, 0.7544, 0.947], ["O", 0.1496, 0.7535, 0.7738], ["Al", 0.4747, 0.6126, 0.7548], ["O", 0.8095, 0.2953, 0.9005]]}, "structure_after_r2scan": {"lattice_angstrom": [[11.782, 0.0, 0.0], [0.0, 11.782, 0.0], [0.0, 0.0, 32.749]], "sites_fractional": [["Ga", 0.9699, 0.9536, 0.4517], ["In", 0.288, 0.2402, 0.4564], ["Ga", 0.9994, 0.4802, 0.4349], ["In", 0.2258, 0.7863, 0.4599], ["Ga", 0.5584, 0.0103, 0.443], ["In", 0.7772, 0.2569, 0.4516], ["Ga", 0.4812, 0.4874, 0.4516], ["In", 0.7528, 0.7412, 0.4593], ["As", 0.1331, 0.3519, 0.4022], ["As", 0.4058, 0.1205, 0.4047], ["As", 0.1083, 0.8772, 0.402], ["As", 0.372, 0.6395, 0.4139], ["As", 0.6175, 0.3758, 0.4077], ["As", 0.8933, 0.1182, 0.4058], ["As", 0.6331, 0.8557, 0.4026], ["As", 0.888, 0.6325, 0.4053], ["Ga", 0.0029, 0.2446, 0.3593], ["In", 0.2539, 0.0059, 0.361], ["Ga", 0.9988, 0.7484, 0.358], ["In", 0.2519, 0.5042, 0.3625], ["Ga", 0.5056, 0.2562, 0.3599], ["In", 0.7545, 0.0015, 0.36], ["Ga", 0.4955, 0.7476, 0.3617], ["In", 0.7501, 0.5027, 0.3615], ["As", 0.1151, 0.125, 0.3148], ["As", 0.385, 0.375, 0.3148], ["As", 0.1151, 0.625, 0.3148], ["As", 0.385, 0.875, 0.3148], ["As", 0.6151, 0.125, 0.3148], ["As", 0.885, 0.375, 0.3148], ["As", 0.6151, 0.625, 0.3148], ["As", 0.885, 0.875, 0.3148], ["Ga", 0.0, 0.0, 0.2698], ["In", 0.25, 0.25, 0.2698], ["Ga", 0.0, 0.5, 0.2698], ["In", 0.25, 0.75, 0.2698], ["Ga", 0.5, 0.0, 0.2698], ["In", 0.75, 0.25, 0.2698], ["Ga", 0.5, 0.5, 0.2698], ["In", 0.75, 0.75, 0.2698], ["As", 0.1151, 0.375, 0.2248], ["As", 0.385, 0.125, 0.2248], ["As", 0.1151, 0.875, 0.2248], ["As", 0.385, 0.625, 0.2248], ["As", 0.6151, 0.375, 0.2248], ["As", 0.885, 0.125, 0.2248], ["As", 0.6151, 0.875, 0.2248], ["As", 0.885, 0.625, 0.2248], ["Ga", 0.0, 0.25, 0.1799], ["In", 0.25, 0.0, 0.1799], ["Ga", 0.0, 0.75, 0.1799], ["In", 0.25, 0.5, 0.1799], ["Ga", 0.5, 0.25, 0.1799], ["In", 0.75, 0.0, 0.1799], ["Ga", 0.5, 0.75, 0.1799], ["In", 0.75, 0.5, 0.1799], ["As", 0.1151, 0.125, 0.1349], ["As", 0.385, 0.375, 0.1349], ["As", 0.1151, 0.625, 0.1349], ["As", 0.385, 0.875, 0.1349], ["As", 0.6151, 0.125, 0.1349], ["As", 0.885, 0.375, 0.1349], ["As", 0.6151, 0.625, 0.1349], ["As", 0.885, 0.875, 0.1349], ["Ga", 0.0024, 0.9953, 0.0895], ["In", 0.2595, 0.2403, 0.0899], ["Ga", 0.9941, 0.5039, 0.0925], ["In", 0.2399, 0.7638, 0.0874], ["Ga", 0.5014, 0.9948, 0.088], ["In", 0.7448, 0.2557, 0.0905], ["Ga", 0.4964, 0.5012, 0.091], ["In", 0.7488, 0.7562, 0.0886], ["As", 0.1219, 0.3829, 0.052], ["As", 0.3767, 0.1075, 0.0391], ["As", 0.1049, 0.8858, 0.0362], ["As", 0.3857, 0.6334, 0.0482], ["As", 0.6016, 0.3709, 0.0455], ["As", 0.8856, 0.1275, 0.047], ["As", 0.6266, 0.8888, 0.0402], ["As", 0.8819, 0.6218, 0.0448], ["Ga", 0.9963, 0.2703, 0.0128], ["In", 0.2088, 0.047, 0.9854], ["Ga", 0.004, 0.7236, 0.9951], ["In", 0.2355, 0.5229, 0.0074], ["Ga", 0.5061, 0.2264, 0.9998], ["In", 0.7487, 0.0453, 0.9926], ["Ga", 0.5154, 0.7399, 0.0032], ["In", 0.7165, 0.5221, 0.0054], ["O", 0.0946, 0.803, 0.5962], ["Y", 0.1517, 0.1604, 0.8883], ["O", 0.9715, 0.5605, 0.7844], ["Al", 0.3069, 0.3195, 0.9364], ["O", 0.7696, 0.4607, 0.9491], ["Y", 0.6162, 0.8109, 0.6795], ["O", 0.0152, 0.3186, 0.6416], ["O", 0.295, 0.878, 0.8189], ["O", 0.8053, 0.8612, 0.6622], ["O", 0.0298, 0.9138, 0.6976], ["O", 0.7949, 0.3175, 0.8051], ["O", 0.5518, 0.7139, 0.7352], ["O", 0.4395, 0.5454, 0.6057], ["O", 0.6745, 0.5511, 0.5727], ["Y", 0.0404, 0.3147, 0.5093], ["O", 0.8429, 0.8866, 0.4778], ["Y", 0.0417, 0.7003, 0.8311], ["Al", 0.141, 0.298, 0.6697], ["O", 0.1173, 0.5426, 0.8497], ["O", 0.4594, 0.8826, 0.8802], ["Y", 0.59, 0.4009, 0.6068], ["Al", 0.1465, 0.0426, 0.5125], ["O", 0.6572, 0.1155, 0.4681], ["O", 0.1458, 0.1984, 0.709], ["Y", 0.549, 0.2377, 0.5106], ["O", 0.24, 0.6646, 0.6942], ["Y", 0.2957, 0.4863, 0.8333], ["Y", 0.8008, 0.054, 0.5158], ["Y", 0.357, 0.4762, 0.5396], ["O", 0.1281, 0.9765, 0.7693], ["Y", 0.9883, 0.0745, 0.8077], ["O", 0.3788, 0.1445, 0.5117], ["O", 0.0147, 0.978, 0.5067], ["O", 0.6522, 0.9668, 0.7164], ["O", 0.1477, 0.1715, 0.4859], ["O", 0.2515, 0.4515, 0.9506], ["Y", 0.6527, 0.4337, 0.8315], ["Y", 0.5359, 0.0848, 0.7438], ["Y", 0.8388, 0.2496, 0.6536], ["O", 0.2211, 0.2022, 0.9527], ["Al", 0.5926, 0.1151, 0.6033], ["O", 0.401, 0.354, 0.8011], ["O", 0.252, 0.9408, 0.495], ["Y", 0.1518, 0.5849, 0.9143], ["Al", 0.2325, 0.0158, 0.8129], ["O", 0.6202, 0.0933, 0.5499], ["Al", 0.4467, 0.6955, 0.6112], ["O", 0.3957, 0.3723, 0.4782], ["O", 0.1299, 0.6423, 0.9799], ["O", 0.0398, 0.6236, 0.5583], ["O", 0.5902, 0.6178, 0.9784], ["O", 0.8954, 0.3934, 0.4653], ["O", 0.4097, 0.9422, 0.5625], ["O", 0.6551, 0.7525, 0.5152], ["O", 0.0892, 0.4906, 0.4817], ["O", 0.6549, 0.9856, 0.863], ["O", 0.3363, 0.6457, 0.7833], ["Al", 0.6302, 0.7066, 0.7811], ["O", 0.4419, 0.7472, 0.6622], ["O", 0.7818, 0.0926, 0.7897], ["O", 0.6256, 0.2539, 0.7467], ["Y", 0.6241, 0.3323, 0.924], ["O", 0.5769, 0.4841, 0.8901], ["Y", 0.1271, 0.5681, 0.7392], ["O", 0.1873, 0.0671, 0.5637], ["O", 0.3288, 0.6068, 0.8865], ["Y", 0.5866, 0.896, 0.5525], ["O", 0.1126, 0.0034, 0.8482], ["Y", 0.2716, 0.8876, 0.8867], ["Y", 0.9667, 0.8949, 0.9075], ["Y", 0.4161, 0.2051, 0.8396], ["O", 0.3929, 0.1581, 0.7069], ["O", 0.8867, 0.0104, 0.859], ["Y", 0.7839, 0.8809, 0.8218], ["Al", 0.8666, 0.627, 0.7543], ["O", 0.9175, 0.4114, 0.55], ["O", 0.6989, 0.3441, 0.5079], ["O", 0.4498, 0.1428, 0.618], ["Al", 0.0354, 0.8506, 0.7468], ["O", 0.5025, 0.9412, 0.4891], ["Y", 0.6148, 0.893, 0.9213], ["Y", 0.9643, 0.7627, 0.6548], ["O", 0.6298, 0.167, 0.9713], ["O", 0.5812, 0.7519, 0.5974], ["O", 0.4655, 0.3298, 0.5625], ["Y", 0.3033, 0.2146, 0.5727], ["Y", 0.274, 0.3016, 0.752], ["Al", 0.383, 0.9944, 0.5133], ["O", 0.6358, 0.9765, 0.6197], ["Y", 0.2515, 0.9174, 0.5981], ["O", 0.3285, 0.8604, 0.735], ["O", 0.4961, 0.0526, 0.806], ["O", 0.4486, 0.3037, 0.9544], ["O", 0.185, 0.4371, 0.7809], ["Al", 0.3156, 0.7931, 0.6869], ["O", 0.5977, 0.8265, 0.8094], ["Al", 0.5292, 0.9347, 0.8367], ["Y", 0.2152, 0.0304, 0.7143], ["O", 0.8422, 0.1972, 0.7185], ["Al", 0.8164, 0.4373, 0.5109], ["O", 0.5695, 0.5674, 0.7911], ["O", 0.2759, 0.139, 0.7855], ["Al", 0.6426, 0.6038, 0.5226], ["Y", 0.7532, 0.1509, 0.8563], ["Y", 0.498, 0.6397, 0.9132], ["Y", 0.8128, 0.6271, 0.9034], ["Al", 0.1823, 0.67, 0.5827], ["Y", 0.9547, 0.8051, 0.5459], ["Al", 0.2813, 0.786, 0.778], ["O", 0.7687, 0.5732, 0.4957], ["O", 0.8937, 0.1961, 0.5039], ["O", 0.8458, 0.7295, 0.5937], ["O", 0.9603, 0.2872, 0.9617], ["O", 0.2077, 0.3547, 0.5473], ["Y", 0.9587, 0.4188, 0.8358], ["Y", 0.32, 0.5126, 0.6616], ["Al", 0.7125, 0.6714, 0.6024], ["O", 0.66, 0.7304, 0.9002], ["Y", 0.5985, 0.4121, 0.7134], ["O", 0.1228, 0.7664, 0.8869], ["Y", 0.0127, 0.4792, 0.603], ["O", 0.4347, 0.5, 0.7199], ["Y", 0.8422, 0.0007, 0.7116], ["O", 0.726, 0.4137, 0.6607], ["O", 0.8917, 0.7697, 0.8619], ["O", 0.9279, 0.5699, 0.6534], ["Al", 0.7864, 0.9623, 0.621], ["O", 0.97, 0.4788, 0.9053], ["O", 0.8536, 0.0716, 0.6473], ["O", 0.677, 0.2321, 0.616], ["O", 0.3131, 0.7416, 0.5951], ["O", 0.2909, 0.3102, 0.8819], ["O", 0.0743, 0.7415, 0.4903], ["O", 0.9637, 0.7094, 0.7232], ["O", 0.4673, 0.8, 0.955], ["O", 0.7762, 0.7183, 0.7806], ["O", 0.0257, 0.2356, 0.8428], ["O", 0.7895, 0.9596, 0.9408], ["O", 0.1824, 0.5504, 0.6157], ["Al", 0.1068, 0.6091, 0.511], ["O", 0.6979, 0.645, 0.6555], ["O", 0.3032, 0.0706, 0.864], ["O", 0.8019, 0.5224, 0.8491], ["Al", 0.885, 0.3765, 0.9297], ["O", 0.4856, 0.3527, 0.6625], ["O", 0.1417, 0.9866, 0.9305], ["Al", 0.4041, 0.2262, 0.6591], ["O", 0.8259, 0.9458, 0.5695], ["O", 0.5903, 0.2557, 0.863], ["Al", 0.794, 0.5424, 0.674], ["O", 0.5147, 0.5483, 0.5035], ["O", 0.777, 0.5333, 0.727], ["O", 0.1886, 0.4216, 0.697], ["O", 0.2683, 0.2723, 0.6397], ["Al", 0.7677, 0.2249, 0.764], ["O", 0.9166, 0.9106, 0.7728], ["O", 0.2652, 0.9181, 0.6623], ["O", 0.2438, 0.6243, 0.5318], ["O", 0.9279, 0.741, 0.9469], ["O", 0.1321, 0.7508, 0.7733], ["Al", 0.4569, 0.6067, 0.7551], ["O", 0.7994, 0.2886, 0.8986]]}, "definitions": "The barrier for holes is the channel's valence edge less the insulator's, and that for electrons is the insulator's conduction edge less the channel's. By our own rule, the glass's valence edge passes over one filled level for every 20 anions, which in oxides usually puts it 0.2 to 0.7 eV under the highest, and with nitrogen can put it further. Its conduction edge passes over up to as many empty levels that are spread over fewer than ten atoms.", "run_times": ["r²SCAN and HSE06 on the channel's crystal in our DFT code (8 atoms): 279 s on 16 vCPUs (AMD EPYC).", "melt, quench and vibrations of the glass with PET-MAD, 6 runs (105 atoms): 1,989 to 2,184 s each on 4 vCPUs (AMD EPYC).", "r²SCAN relaxation of the glass in our DFT code, 6 runs (105 atoms): 94 to 702 s each on 16 vCPUs (AMD EPYC, Intel Xeon).", "levels of the glass in our DFT code, once with HSE06 and twice with dielectric-dependent PBE0, 6 runs (105 atoms): 182 to 399 s each on 16 vCPUs (AMD EPYC, Intel Xeon).", "melt and quench of the insulator on the channel with PET-MAD, 10 runs (250 atoms): 580 to 1,477 s each on 16 vCPUs (AMD EPYC, Intel Xeon).", "r²SCAN relaxation of the stack in our DFT code, 10 runs (250 atoms): 244 to 751 s each on 16 vCPUs (AMD EPYC, Intel Xeon)."]}